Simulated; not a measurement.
{"formula": "BaNiGa", "space_group": "C2/m", "property": "Bader charges", "method": {"name": "r²SCAN+rVV10, with Bader's analysis of the density", "program": "our DFT code", "known_error": "In our tests on over 100 crystals, our DFT code's and VASP's mean charges of an element differed by 0.01 e in the median, and by about 0.3 e at most, in perchlorates, where our DFT code's match a calculation with all the electrons."}, "notes": ["A Bader charge is not an oxidation state: in a salt it's usually smaller, and in an alloy it also counts how the atoms share the space.", "Our own script averages the atoms' charges, and gives any maximum of the density on a bond between two like atoms of a non-metal or metalloid to those atoms.", "Electrons between the atoms, as in an electride, count as an atom's unless the density has a maximum there."], "structure": {"cell": {"a": 5.921, "b": 6.52, "c": 8.267, "beta": 95.08}, "sites": [["Ba", "4i", 0.2362, 0, 0.2956], ["Ni", "4g", 0, 0.1991, 0], ["Ga", "4i", 0.2939, 0, 0.8938]], "relaxed_in": "r²SCAN+rVV10", "starting_structure": "a calculated one from the Alexandria database"}, "values": {"mean_charges_e": {"Ba": 1.0, "Ni": -0.52, "Ga": -0.48}, "mean_basin_volumes_Å3": {"Ba": 36.4, "Ni": 16.1, "Ga": 27.0}}, "ground_state": {"method": "r²SCAN+rVV10", "program": "our DFT code", "energy_above_hull_meV_per_atom": 28, "magnetic_order": "none"}, "notes_on_the_results": {"notes": ["The remaining notes are on the crystal's structure and ground state.", "Another structure of this formula, one built by analogy with a form of LaNiGa, in space group P2_1/c, lies 22 meV per atom below the crystal."]}, "run_times": {"this_property": ["Our DFT code, r²SCAN+rVV10 single point with Bader charges (6 atoms, 605 k-points): 15 s on 16 vCPUs (Intel Xeon)."]}}